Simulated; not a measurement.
{"formula": "Mn5GaS8", "space_group": "F-43m", "property": "relaxed structure and formation energy", "method": {"name": "r²SCAN", "program": "dft", "known_error": "On magnetic metals in our tests, it missed measured formation enthalpies by 0.08 eV per atom and volumes by 2% on average. Its competing phases and elements may have used any of our builds. Put on one zero, their energies agreed within 0.13 meV per atom in nine of ten, but about one magnetic run in fifty ended in another state."}, "notes": ["A learned potential took the relaxation's first steps, and DFT finished it. No distortion of lower symmetry was looked for, except any that an order of spins or orbitals brings, so the crystal may be unstable against one.", "The hull is built from a list of measured and predicted phases of these elements, in the same method. Most of those were relaxed by a learned potential and then loosely by DFT, which in a few left the potential's cell as it was.", "In our tests the cohesive energies of 22 transition metals missed by 0.4 eV per atom on average, and a compound carries its elements' errors in proportion.", "The states at the Fermi level are averaged over about 0.1 eV.", "A label such as Mn1 counts that element's sites, in the structure's order.", "Our list of phases has no other structure of this formula, so none was compared.", "Without a U, r²SCAN can turn an insulating sulfide or selenide with moments into a metal, as r²SCAN did GaV₄S₈ in our tests, though most such metals had no gap in HSE06 either.", "r²SCAN can give a metal moments that are too large, or that the real one lacks, and can choose the wrong order.", "r²SCAN's large moments on Mn made several metals' volumes over 5% too large in our tests."], "caution": "Some of these results are doubtful; see the notes after them.", "structure": {"cell": {"a": 10.184}, "sites": [["Mn", "4a", 0, 0, 0], ["Mn", "16e", 0.628, 0.628, 0.628], ["Ga", "4c", 0.25, 0.25, 0.25], ["S", "16e", 0.3818, 0.3818, 0.3818], ["S", "16e", 0.8668, 0.8668, 0.8668]], "relaxed_in": "r²SCAN", "before_relaxation": {"source": "a calculated one from the Alexandria database", "space_group": "F-43m", "cell": {"a": 10.219}, "sites": [["Mn", "4a", 0, 0, 0], ["Mn", "16e", 0.6258, 0.6258, 0.6258], ["Ga", "4c", 0.25, 0.25, 0.25], ["S", "16e", 0.3827, 0.3827, 0.3827], ["S", "16e", 0.867, 0.867, 0.867]]}}, "values": {"formation_energy_eV_per_atom": -0.929, "energy_above_hull_meV_per_atom": 32, "cohesive_energy_eV_per_atom": 3.97, "band_gap_eV": 0.0, "states_at_fermi_level_per_eV_per_atom": 0.41, "unenhanced_sommerfeld_coefficient_mJ_per_K2_per_mol_of_atoms": 0.97, "density_g_per_cm3": 3.78, "volume_Å3_per_atom": 18.86, "magnetic_order": "ferrimagnetic", "kind_of_order_is_decided_in_this_method": true, "net_moment_μB_per_formula_unit": 12.0, "dimensions_of_bonding": 3, "is_polar": false, "nearest_neighbours_Å": {"Ga–S": 2.32, "Mn–S": 2.35}, "neighbours": {"Mn1": "4 S at 2.35 Å [MnS₄ tetrahedron]", "Mn2": "6 S (3 at 2.43 and 3 at 2.51 Å) [MnS₆ octahedron, angles 85 to 94°]", "Ga": "4 S at 2.32 Å [GaS₄ tetrahedron]", "S1": "1 Ga at 2.32 Å and 3 Mn at 2.51 Å", "S2": "4 Mn (1 at 2.35 and 3 at 2.43 Å)"}, "shortest_distances_of_other_pairs_Å": {"Mn–Mn": 3.51}, "lowest_mixture_of_other_formulas": [{"formula": "MnS", "space_group": "F-43m", "share_of_atoms": 0.429, "formation_energy_eV_per_atom": -1.12, "structure_is_from": "the Materials Project"}, {"formula": "MnS2", "space_group": "P-3m1", "share_of_atoms": 0.321, "formation_energy_eV_per_atom": -0.782, "structure_is_by_analogy": true}, {"formula": "MnGa2S4", "space_group": "I-4", "share_of_atoms": 0.25, "formation_energy_eV_per_atom": -0.919, "structure_is_from": "the Materials Project"}], "energy_above_that_mixture_meV_per_atom": 32}, "notes_on_the_results": {"notes": ["Through its 4 S, Mn1 shares corners with 12 Mn (Mn–S–Mn 124°). Through its 6 S, Mn2 shares edges with 6 Mn, and corners with 3 Mn (Mn–S–Mn 124°) and 3 Ga. Through its 4 S, Ga shares corners with 12 Mn.", "The formation energy is relative to antiferromagnetic δ-Mn (lower in r²SCAN than its usual form), α-Ga and orthorhombic S₈.", "The MnS in the mixture lies 45 meV per atom below its usual form, which is in space group Fm-3m (COD 9008675).", "The Mn ions lie on a symmetry axis and, by a rough count from the net moment, may have their d level partly filled, and no run started from a Jahn–Teller distortion that alternates from ion to ion. So r²SCAN could have missed a gap that needs such a distortion, or an order of the orbitals or charges."]}, "run_times": {"relaxation_and_ground_state": ["The learned potential PET-OMat, first guess at the structure, which DFT may not use (14 atoms): 12 s on 4 vCPUs (AMD EPYC).", "r²SCAN single point, 5 runs (14 atoms, spin-polarised): from 15 s (4×4×4 k-mesh) to 29 s (7×7×7 k-mesh) on 4 vCPUs (AMD EPYC), summing to 1.7 min.", "r²SCAN single point, 8 runs (spin-polarised, light settings): from 7 s (14 atoms, 6×6×6 k-mesh) to 24 s (28 atoms, 108 k-points) on 16 vCPUs (AMD EPYC), summing to 2.1 min.", "r²SCAN relaxation, 2 runs (14 atoms, spin-polarised, 5 steps): 13 s (5×5×5 k-mesh) and 16 s (6×6×6 k-mesh) on 16 vCPUs (AMD EPYC).", "r²SCAN single point with band energies (14 atoms, 7×7×7 k-mesh, bands at 47 k-points, spin-polarised): 18 s on 16 vCPUs (AMD EPYC).", "r²SCAN single point with band energies (14 atoms, 7×7×7 k-mesh, bands at 2 k-points, spin-polarised): 23 s on 4 vCPUs (AMD EPYC).", "Together these used 55 vCPU-minutes."]}}